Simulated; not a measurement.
{"formula": "Yb2HfH8", "space_group": "Imm2", "property": "spin–orbit splittings at the band edges", "method": {"name": "r²SCAN with spin–orbit coupling", "program": "dft", "known_error": "In our tests on 11 semiconductors with no atom heavier than tellurium, r²SCAN's split-off energies were typically 5% under the measured ones (in Carrier and Wei, arXiv:cond-mat/0403409), while its gaps are usually too narrow, and its spin splittings have had only one test against measurement (Sakano et al., arXiv:1205.3005)."}, "notes": ["The bands, and so the gap, were made self-consistent with spin–orbit coupling, with no atom moved.", "The remaining notes are on the crystal's structure and ground state.", "r²SCAN binds trivalent Yb too weakly, by about 0.6 eV for each Yb atom beyond its usual error, and divalent YbCl₂ by 0.4, in our tests against measurement.", "r²SCAN puts ytterbium's filled 4f states too high, so the real gap may be much wider than r²SCAN's.", "With spin–orbit coupling a gap in r²SCAN is usually too narrow, so it needn't be nearer the real one than the gap without."], "values": {"r²SCAN_gap_without_the_coupling_eV": 0.13, "r²SCAN_gap_with_the_coupling_eV": 0.0}, "structure": {"cell": {"a": 5.056, "b": 10.359, "c": 3.709}, "sites": [["Yb", "4d", 0, 0.325, 0], ["Hf", "2a", 0, 0, 0.1149], ["H", "4c", 0.2545, 0, 0.4999], ["H", "4d", 0, 0.1622, 0.4339], ["H", "8e", 0.241, 0.3603, 0.4937]], "relaxed_in": "r²SCAN", "starting_structure": "a guess, made by putting other elements into another crystal's structure, and relaxing or resizing it with learned potentials"}, "ground_state": {"method": "r²SCAN", "program": "dft", "energy_above_hull_meV_per_atom": 0, "magnetic_order": "none"}, "notes_on_the_results": {"notes": ["With the coupling any gap is under 0.05 eV in this functional, so there are no band edges to tell of.", "The remaining notes are on the crystal's structure and ground state.", "Spin–orbit coupling takes the ground state's density of states at the Fermi level from 0.00 to 0.54 per eV per atom."]}, "run_times": {"this_property": ["r²SCAN+SOC single point with band energies (11 atoms, 160 k-points, with a search for the band edges over many further k-points): 16 s on 16 vCPUs (AMD EPYC)."]}}